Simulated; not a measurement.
{"formula": "CuP2O6", "space_group": "C2/c", "property": "refractive index and optical absorption", "method": {"name": "r²SCAN by independent particles, moved to HSE06's gap, without excitons, local fields, phonons or spin–orbit coupling", "program": "dft", "known_error": "We have no test on magnets, and in our tests on 54 other crystals with direct gaps over 1.2 eV, it missed the refractive index measured below the gap by 3% on average."}, "notes": ["The onsets share the error of HSE06's gap. In our tests on nine magnetic oxides of copper, HSE06's gap was always wider than the measured one, by 1.4 eV on average.", "Coordinates of k are in the reciprocal axes of the conventional cell.", "The remaining notes are on the crystal's structure and ground state.", "r²SCAN can choose the wrong magnetic order, or give one to a crystal that really has none."], "caution": "Some of these results are doubtful; see the notes after them.", "values": {"refractive_index_at_long_wavelengths": 1.61, "electronic_permittivity": 2.61, "refractive_index_at_589_nm": 1.63, "refractive_index_at_589_nm_by_polarisation": {"perpendicular to the bc plane": 1.57, "along b": 1.64, "along c": 1.67}, "birefringence_at_long_wavelengths": 0.086, "birefringence_at_589_nm": 0.096, "abbe_number": 60, "onset_of_direct_absorption_at_1_per_μm_eV": 4.62, "onset_above_band_gap_eV": 0.01, "onset_of_direct_absorption_at_10_per_μm_eV": 5.22, "direct_absorption_at_589_nm_per_μm": 0, "efficiency_of_an_ideal_solar_cell_0.5_μm_thick_by_direct_absorption_percent": 0.0}, "structure": {"cell": {"a": 12.777, "b": 8.054, "c": 9.526, "beta": 118.61}, "sites": [["Cu", "4c", 0.25, 0.25, 0], ["Cu", "4e", 0, 0.5544, 0.25], ["P", "8f", 0.0113, 0.2432, 0.4769], ["P", "8f", 0.1865, 0.0052, 0.1959], ["O", "8f", 0.0364, 0.2674, 0.9078], ["O", "8f", 0.0451, 0.3882, 0.4127], ["O", "8f", 0.0823, 0.1329, 0.1685], ["O", "8f", 0.125, 0.1245, 0.5528], ["O", "8f", 0.2196, 0.4078, 0.8284], ["O", "8f", 0.2263, 0.0705, 0.8542]], "relaxed_in": "r²SCAN", "starting_structure": "a measured one from the Crystallography Open Database"}, "ground_state": {"method": "r²SCAN", "program": "dft", "energy_above_hull_meV_per_atom": 0, "magnetic_order": "antiferromagnetic", "kind_of_order_is_decided_in_this_method": false}, "notes_on_the_results": {"notes": ["Every transition is moved up by 2.92 eV, which makes the least direct gap 4.62 eV, as in HSE06. That is also its band gap, to within 0.02 eV.", "The transition across r²SCAN's least direct gap, at the zone-boundary point k = (0.5, 0.5, −0.5), is forbidden or nearly so: its Kane energy 2|p|²/m is under 0.01 eV. No transition at that point up to 3.0 eV higher has a mean Kane energy of 1 eV.", "The polarisations' onsets lie close together: their spread, from where one reaches 1 per μm to where all do, is 0.01 eV.", "Up to 12 eV, the mean ε₂, smoothed, has peaks of 0.66 at 5.3 eV, 0.63 at 5.8 eV, 0.62 at 6.4 eV and 0.40 at 8.0 eV.", "The shift exceeds the gap that it corrects, so the strength of the absorption near the edge is uncertain. Where that absorption is strong, the index is uncertain too, even at long wavelengths. In a magnet one shift for all transitions is crude, and those within an ion's own shell, which colour many such crystals, are missing.", "The remaining notes are on the crystal's structure and ground state.", "The magnetic order is undecided, since the lowest states are too close to rank with confidence.", "The gap depends on the order: in r²SCAN and on the same k-points, another state, with a net moment of 0.5 μB per formula unit, has a gap that is 0.06 eV narrower.", "Without a U, the gap in r²SCAN of a compound with moments on an open d shell can be several times too narrow."]}, "run_times": {"this_property": ["HSE06 single point with band energies (36 atoms, 18 k-points, bands at 3 k-points, spin-polarised): 2.2 min on 16 vCPUs (AMD EPYC).", "r²SCAN single point with independent-particle optics, 2 runs (36 atoms, 100 k-points, spin-polarised): 3.1 min (1 k-point for the optics, 49 empty bands) and 35 min (98 empty bands) on 16 vCPUs (AMD EPYC).", "Together these used 11 vCPU-hours."]}}